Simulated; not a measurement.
{"formula": "FeNi14Ge", "space_group": "Amm2", "property": "band gap", "method": {"name": "HSE06, without phonons or spin–orbit coupling", "program": "dft", "known_error": "In our tests HSE06 closed several narrow gaps, of up to 0.3 eV, and an optical one of 0.75 eV. A zero can also be false where the real crystal has a lower symmetry."}, "notes": ["The remaining notes are on the crystal's structure and ground state.", "r²SCAN puts the magnetic metals Cr, Fe and Co too low in energy beside many of their compounds, so one that has been made can seem unstable, most of all where that element is among its competing phases.", "r²SCAN can give a metal moments that are too large, or that the real one lacks, and can choose the wrong order."], "structure": {"cell": {"a": 8.103, "b": 4.987, "c": 8.53}, "sites": [["Fe", "2a", 0, 0, 0], ["Ni", "2b", 0.5, 0, 0.162], ["Ni", "2b", 0.5, 0, 0.6626], ["Ni", "4c", 0.2522, 0, 0.3309], ["Ni", "4c", 0.2525, 0, 0.8321], ["Ni", "4d", 0, 0.2479, 0.7508], ["Ni", "4e", 0.5, 0.2488, 0.4121], ["Ni", "8f", 0.2509, 0.2491, 0.0809], ["Ge", "2a", 0, 0, 0.4994]], "relaxed_in": "r²SCAN", "starting_structure": "a calculated one from the Alexandria database"}, "values": {"band_gap_eV": 0.0}, "ground_state": {"method": "r²SCAN", "program": "dft", "energy_above_hull_meV_per_atom": 66, "band_gap_eV": 0.0, "magnetic_order": "ferromagnetic"}, "notes_on_the_results": {"notes": ["Neither spin has a gap at the Fermi level in HSE06."]}, "run_times": {"this_property": ["HSE06 single point with band energies (16 atoms, 108 k-points, bands at 11 k-points, spin-polarised): 5.7 min on 16 vCPUs (AMD EPYC).", "HSE06 single point (16 atoms, 108 k-points, spin-polarised): 6.7 min on 16 vCPUs (Intel Xeon).", "Together these used 3.3 vCPU-hours."]}}